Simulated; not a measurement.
{"formula": "U2O2IBr", "space_group": "P4mm", "property": "effective masses", "method": {"name": "r²SCAN+rVV10 without spin–orbit coupling or phonons, as the bare bands' conductivity masses, averaged over each edge's carriers at 300 K", "program": "The DFT code and BoltzTraP2 26.3.1"}, "notes": ["A carrier's mass is the harmonic mean over directions.", "The distance to the next band is the least at one k-point, among the states within 0.1 eV of the edge.", "The masses are averaged over magnetic domains.", "The moments are held in their order, which a real crystal may have lost at 300 K. Another order, even of nearly the same energy, can halve or double a heavy mass.", "In reality an actinide's 5f bands are much changed by spin–orbit coupling and by correlation, which are left out, so the figures for any edge that is made of them are only a rough guide.", "The remaining notes are on the crystal's structure and ground state.", "A partly filled 5f shell has several states in r²SCAN, and a calculation can end in one that is up to 0.1 eV per atom above the lowest, with another gap and another ranking of the magnetic orders.", "The ground state's moments on uranium are the spins alone, without the orbital moments that spin–orbit coupling brings. The real moments on uranium, and their order, may be quite different, or they may vanish.", "r²SCAN puts the filled 5f levels of uranium too high and the empty ones too low, so the real gap may be much wider than r²SCAN's, as it was by 1.5 to 2 eV in our tests of three dioxides.", "With spin–orbit coupling a gap in r²SCAN+rVV10 is usually too narrow, so it needn't be nearer the real one than the gap without.", "r²SCAN+rVV10 can choose the wrong magnetic order, or give one to a crystal that really has none."], "caution": "Some of these results are doubtful; see the notes after them.", "values": {"electron_mass_mₑ": 4.0, "electron_masses_by_direction_mₑ": {"in the ab plane": 3.4, "along c": 6.6}, "electron_density_of_states_mass_mₑ": 2.7, "effective_density_of_conduction_states_at_300_K_per_cm3": 1.1e+20, "distance_to_the_next_conduction_band_of_its_spin_eV": 0.01, "hole_mass_mₑ": 12, "hole_masses_by_direction_mₑ": {"in the ab plane": 10, "along c": 17}, "hole_density_of_states_mass_mₑ": 11, "effective_density_of_valence_states_at_300_K_per_cm3": 9.7e+20, "distance_to_the_next_valence_band_of_its_spin_eV": 0.02}, "structure": {"cell": {"a": 4.016, "c": 8.438}, "sites": [["U", "1a", 0, 0, 0], ["U", "1b", 0.5, 0.5, 0.2957], ["O", "2c", 0.5, 0, 0.1494], ["I", "1a", 0, 0, 0.5094], ["Br", "1b", 0.5, 0.5, 0.8262]], "relaxed_in": "r²SCAN+rVV10", "starting_structure": "a calculated one from the Open Quantum Materials Database"}, "ground_state": {"method": "r²SCAN+rVV10", "program": "dft", "energy_above_hull_meV_per_atom": 6, "magnetic_order": "antiferromagnetic"}, "notes_on_the_results": {"notes": ["The gap of these bands, 0.98 eV, is well under HSE06's, 1.90, so their edges may be other states than the real ones, or have other shapes.", "The magnetic cell is twice as large as the crystal's primitive cell. That folds the bands, so the next band can be the same one, brought from another wavevector.", "The remaining notes are on the crystal's structure and ground state.", "In its magnetic order, a distortion strains the crystal by up to 2.0%, which is averaged out in the structure that is given."], "on_the_method": {"known_error": "We have no test on magnets or on bands as narrow as its electrons' and holes', whose masses depend strongly on the functional, and whose real carriers often hop as small polarons."}}, "run_times": {"this_property": ["r²SCAN+rVV10 single point with band energies, 6 runs (12 atoms, 192 k-points, spin-polarised): from 72 s (bands at 1 k-point) to 2.9 min (bands at 154 k-points) on 16 vCPUs, summing to 12 min.", "BoltzTraP2, band interpolation and Boltzmann transport (12 atoms, 24 bands, 462 irreducible k-points): 9 s on 4 vCPUs (Intel Xeon).", "Together these used 3.1 vCPU-hours."]}}